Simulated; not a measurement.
{"formula": "LaPd6Al", "space_group": "P4/mmm", "property": "optical response and colour of a metal", "method": {"name": "r²SCAN", "program": "dft", "known_error": "In our tests on 21 metals, its reflectance near 633 nm missed the measured one by 4 percentage points in the median, but by 19 to 28 in copper, TiN and AuAl₂, and in an earlier test by 38 in VN."}, "notes": ["The spectrum is that of independent particles, without local fields or spin–orbit coupling. The free electrons' damping isn't calculated, but taken as 0.1 eV. The transitions between bands are smeared by 0.1 eV, and their lifetimes, which would smooth peaks and dips, are left out.", "A reflectance is a flat surface's at normal incidence, and the colour is that of its mirror reflection in daylight. They and ε are means over polarisations. The film is free-standing and has that mean ε, and the sunlight is AM1.5G. The sphere is far smaller than the wavelength, and a value for a range is a mean over photon energy.", "r²SCAN misplaces the f levels of La, so the transitions from or to them are unreliable.", "The lowest plasmon is taken as the first energy at which ε₁ rises through zero with an ε₂ under 2, or under 5 if that zero is sharp. The strongest peak of energy loss can lie far higher. Over 8 eV ε₁ often grazes zero, so the plasmon can be many eV wide, and another zero could have counted. Its energy hasn't been tested against measurement."], "values": {"unscreened_plasma_energy_of_free_electrons_eV": 3.22, "least_unscreened_plasma_energy_over_polarisations_eV": 3.12, "polarisation_of_plasmon_and_onset": "none, as they are those of the mean ε", "lowest_plasmon_eV": 10.0, "interband_onset_eV": null, "reflectance_percent": {"450 nm": 51, "550 nm": 56, "633 nm": 57, "650 nm": 57}, "permittivity_at_633_nm": {"ε1": 2.3, "ε2": 27}, "interband_ε2": {"0.5 eV": 12, "0.75 eV": 25, "1 eV": 30, "1.25 eV": 36, "1.5 eV": 29, "2 eV": 26, "3 eV": 16, "5 eV": 7.7}, "colour_CIELAB": {"L*": 79, "a*": 1, "b*": 4, "C*": 4}, "sunlight_absorbed_by_an_opaque_piece_percent": 45, "daylight_through_a_10_nm_film_percent": 20, "width_of_hyperbolic_range_eV": 0.0, "absorption_of_a_small_sphere_in_water_um2_per_um3": {"400 to 700 nm": 13, "700 to 1350 nm": 3.8}, "mean_interband_ε2_from_800_to_2500_nm": 28}, "structure": {"cell": {"a": 4.123, "c": 7.807}, "sites": [["La", "1a", 0, 0, 0], ["Pd", "1c", 0.5, 0.5, 0], ["Pd", "1d", 0.5, 0.5, 0.5], ["Pd", "4i", 0, 0.5, 0.2786], ["Al", "1b", 0, 0, 0.5]], "relaxed_in": "r²SCAN", "starting_structure": "a calculated one from the Alexandria database"}, "ground_state": {"method": "r²SCAN", "program": "dft", "energy_above_hull_meV_per_atom": 43, "magnetic_order": "none"}, "notes_on_the_results": {"notes": ["The free electrons' plasma energy is 3.22 eV (3.1 across c and 3.4 along c). The mean ε₁ first rises through zero at 0.47 eV, but with an ε₂ of 20 that is too damped to count as a plasmon. The lowest zero that is sharp, or has little loss, is the plasmon at 10.00 eV.", "Up to 8 eV, the mean ε₂ of the transitions between bands has a local peak of 37 at 1.3 eV. It is already over 1 at 0.3 eV, the lowest energy that is looked at, so no onset is given. A clear window, in which it stays under 1 just above the plasmon, is looked for only where the plasmon lies under 5 eV.", "At 633 nm, depending on the polarisation, it reflects 58% across c and 56% along c, a contrast of 2 points.", "The absorption of a small sphere of it in water has no strong, clear peak between 0.5 and 5 eV, but rises to 65 μm² per μm³ by 5 eV. The sphere's plasmon needs ε₁ near −3.5 and a small ε₂.", "From 2.34 eV to 2.65 eV, ε₁ is negative for one polarisation and positive for another, and that is the widest of several such stretches. But to count as hyperbolic it has to be larger in size than ε₂ in both, and no such range is 0.05 eV wide. Within that stretch it comes nearest at 2.45 eV, where ε is −1.3 + 19i across c and 1.3 + 19i along c."]}, "run_times": {"this_property": ["r²SCAN single point with independent-particle optics (8 atoms, 432 k-points, 144 bands, k·p interpolation between the k-points): 2.4 min on 4 vCPUs (AMD EPYC)."]}}